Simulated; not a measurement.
{"formula": "LiAu2", "space_group": "Cmcm", "property": "orbital make-up of the electronic states", "method": {"name": "r²SCAN, with Löwdin's projections of the states", "program": "our DFT code", "known_error": "In our tests on 61 crystals, our DFT code and VASP agreed within 0.05 eV on a centre and 1 point on a share nine times in ten, but another choice of orbitals often changes a share by 10 to 60% of itself, and typically moves a centre by 0.1 eV, or by 0.3 for an early metal's d and 0.7 for a metal's p."}, "notes": ["Our DFT code projects the states on free atoms' orbitals, made orthogonal by Löwdin's method, and our own script averages over energy, so counts and shares are approximate.", "A shell's centre is the mean energy of the middle 80% of its filled states, over all its element's atoms, and its marks are the means around their 10% and 90% points. Its count includes its share of the bonds, so a formally empty shell has one too.", "Energies are from the Fermi level, and states are counted down to −12 eV. A shell may have gaps between its marks, so its centre is a mean and needn't be a level. Weight in a distant band can pull a mark far out, and the centre too.", "Densities of states are of both spins, and are converged to about 5%, except beside narrow peaks and in dips. Those at the Fermi level are averaged over about 0.1 eV, so beside a steep edge they take in its tail.", "These states are calculated without spin–orbit coupling, which would split Au 5d."], "caution": "Some of these results are doubtful; see the notes after them.", "values": {"filled_shells": {"Au 5d": {"electrons_per_atom": 9.8, "centre_eV": -4.44, "lower_mark_eV": -6.2, "upper_mark_eV": -2.7}}, "states_at_the_fermi_level_per_eV_per_atom": 0.21, "mean_states_per_eV_per_atom_in_ranges_from_the_fermi_level": {"−1.5 to 0 eV": 0.22, "−0.3 to 0 eV": 0.2, "0 to 0.3 eV": 0.23, "0 to 1.5 eV": 0.25}, "shares_at_the_fermi_level_percent": {"Au 5d": 17, "the rest": 83}, "states_at_the_fermi_level_per_eV_per_atom_of_its_element": {"Au 5d": 0.054}}, "structure": {"cell": {"a": 3.881, "b": 12.376, "c": 4.025}, "sites": [["Li", "4c", 0, 0.0901, 0.25], ["Au", "4c", 0, 0.4228, 0.25], ["Au", "4c", 0, 0.746, 0.25]], "relaxed_in": "r²SCAN", "starting_structure": "a calculated one from the Open Quantum Materials Database"}, "ground_state": {"method": "r²SCAN", "program": "our DFT code", "energy_above_hull_meV_per_atom": 1, "magnetic_order": "none"}, "notes_on_the_results": {"notes": ["Within 1.5 eV of the Fermi level the density of states, per eV and atom and averaged over about 0.1 eV, is highest (0.29) at the lower end of that range. Within 1.5 eV of the Fermi level it is lowest (0.19) at −0.25 eV.", "The rest of the states lies in shells that aren't named, such as most elements' outer s, or in no orbital, as between the atoms. At the Fermi level it is so large that the named shells are a poor description. Most metals' empty p shells aren't projected on, so their neighbours' counts and shares take in part of that weight."]}, "run_times": {"this_property": ["Our DFT code, r²SCAN single point with density of states (6 atoms, 900 k-points, 5,184-point k-mesh for the density of states): 26 s on 16 vCPUs (Intel Xeon)."]}}